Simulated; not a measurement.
{"formula": "ThPt2Ge2", "space_group": "P4/nmm", "property": "surface energy and work function", "of": {"face": "(0 0 1)", "terminations": ["Pt, with 2 Ge at 1.20 Å beneath it as cut", "Th, with Ge at 1.13 Å beneath it as cut"]}, "method": {"name": "r²SCAN on a slab", "program": "dft", "known_error": "In our r²SCAN tests, work functions were 0.2 eV too low on average and up to 0.7 (37 faces of 16 crystals), and five elements' mean surface energies within 21% of measurement; compounds' are untested."}, "notes": ["The surface stress is rough: in our test on one face of a metal, it went from 0.8 to 1.9 N/m with the mesh and the thickness.", "The cut breaks 20.8 Th–Ge (3.34 Å), 20.8 Th–Pt (3.37 Å) and 5.2 Pt–Ge (2.45 Å) bonds per nm², for the two new faces together.", "The slab's two sides differ, so its energy and stress are their means, and any pair of numbers is in the order of the terminations.", "The slab is bare and stoichiometric. A learned potential (PET-OMat) chose its cut and starting positions, from which r²SCAN relaxed it, with its middle held. A reconstruction may have been missed, and no other thickness was tried.", "The values leave out spin–orbit coupling."], "structure": {"origin_choice": 2, "cell": {"a": 4.38, "c": 9.932}, "sites": [["Th", "2c", 0.25, 0.25, 0.2457], ["Pt", "2a", 0.75, 0.25, 0], ["Pt", "2c", 0.25, 0.25, 0.6213], ["Ge", "2b", 0.75, 0.25, 0.5], ["Ge", "2c", 0.25, 0.25, 0.8684]], "relaxed_in": "r²SCAN", "starting_structure": "a calculated one from the Materials Project", "slab": {"atoms": 20, "thickness_A": 19.9, "surface_cell": {"a": 4.38, "b": 4.38, "gamma": 90.0}}}, "values": {"mean_surface_energy_J_per_m2": 1.74, "work_function_eV": [4.89, 2.44], "mean_tensile_surface_stress_averaged_over_directions_N_per_m": 0.3, "outer_atoms_move_out_from_slab_middle_A": [{"Pt": -0.06}, {"Th": -0.41}]}, "ground_state": {"method": "r²SCAN", "program": "dft", "energy_above_hull_meV_per_atom": 0, "magnetic_order": "none"}, "notes_on_the_results": {"notes": ["Another cut of this face gives 1.73 J/m², as the mean of its two sides."]}, "run_times": {"this_property": ["The learned potential PET-OMat, first guess at the structure, which DFT may not use (10 atoms): 11 s on 4 vCPUs (AMD EPYC).", "The learned potential PET-OMat, screening and relaxations of candidate slabs, 3 runs (at most 112 atoms): from 35 s (1 face) to 5.5 min (13 faces) on 16 vCPUs, summing to 7.0 min.", "r²SCAN relaxation in a fixed cell, 4 runs (cell with vacuum): from 25 s (20 atoms, 81 k-points, 5 steps) to 2.2 min (40 atoms, 24 k-points, 7 steps) on 16 vCPUs, summing to 3.9 min.", "r²SCAN single point, 6 runs: from 14 s (10 atoms, 1,183 k-points) to 48 s (40 atoms, 45 k-points, cell with vacuum) on 16 vCPUs, summing to 3.3 min.", "r²SCAN single point (10 atoms, 1,170 k-points): 50 s on 4 vCPUs (Intel Xeon 6975P-C).", "Together these used 3.8 vCPU-hours.", "These runs were for 4 cuts of its faces together."]}}